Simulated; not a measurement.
{"formula": "SrAuIn3", "space_group": "I4mm", "property": "plasma frequency and Fermi velocity", "method": {"name": "r²SCAN", "program": "The DFT code and BoltzTraP2 26.3.1", "known_error": "In our tests on 28 metals, its plasma frequencies missed the measured ones by 13% in the median and were mostly too high, most of all in the magnets Fe and FeSn, at 1.7 and 2.6 times the measured."}, "notes": ["BoltzTraP2 interpolated the bands from 338 irreducible k-points. The sums over the Fermi surface are at 300 K, without spin–orbit coupling. The plasma frequency is Drude's, unscreened. All electrons are taken to have one mean free path λ, which isn't calculated. Correlations that make electrons heavier are left out."], "values": {"plasma_frequency_eV": 5.7, "rms_fermi_velocity_1e5_m_per_s": 9.45, "resistivity_times_mean_free_path_1e-16_ohm_m2": 14.7, "lowest_plasma_frequency_eV": 5.48, "highest_plasma_frequency_eV": 5.81, "resistivity_times_mean_free_path_along_best_axis_1e-16_ohm_m2": 14.0, "resistivity_times_mean_free_path_along_worst_axis_1e-16_ohm_m2": 16.3}, "structure": {"cell": {"a": 4.619, "c": 12.396}, "sites": [["Sr", "2a", 0, 0, 0], ["Au", "2a", 0, 0, 0.3964], ["In", "2a", 0, 0, 0.6135], ["In", "4b", 0, 0.5, 0.2652]], "relaxed_in": "r²SCAN", "starting_structure": "a calculated one from the Materials Project"}, "ground_state": {"method": "r²SCAN", "program": "dft", "energy_above_hull_meV_per_atom": 0, "magnetic_order": "none"}, "notes_on_the_results": {"notes": ["The plasma frequency is 5.81 eV in the ab plane and 5.48 along c, with a root mean square of 5.70. On their own k-mesh, these sums have 0.37 states per eV and atom at the Fermi level.", "The resistivity times λ is 14.0 × 10⁻¹⁶ Ω m² in the ab plane and 16.3 along c, with a harmonic mean of 14.7."]}, "run_times": {"this_property": ["r²SCAN single point with band energies, 4 runs (5 atoms, 400 k-points): from 17 s (bands at 65 k-points) to 43 s (bands at 320 k-points) on 4 vCPUs (AMD EPYC), summing to 2.0 min.", "r²SCAN single point with band energies (5 atoms, 400 k-points, bands at 338 k-points): 12 s on 16 vCPUs (AMD EPYC).", "BoltzTraP2, band interpolation and Boltzmann transport, 3 runs (5 atoms, 3 bands): from 12 s (153 irreducible k-points) to 14 s (65 irreducible k-points) on 4 vCPUs (AMD EPYC), summing to 38 s.", "Together these used 14 vCPU-minutes."]}}